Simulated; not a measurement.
{"formula": "YbCu", "space_group": "Pnma", "property": "orbital make-up of the electronic states", "method": {"name": "r²SCAN, with Löwdin's projections of the states", "program": "our DFT code", "known_error": "In our tests on 61 crystals, our DFT code and VASP agreed within 0.05 eV on a centre and 1 point on a share nine times in ten, but another choice of orbitals often changes a share by 10 to 60% of itself, and typically moves a centre by 0.1 eV, or by 0.3 for an early metal's d and 0.7 for a metal's p."}, "notes": ["Our DFT code projects the states on free atoms' orbitals, made orthogonal by Löwdin's method, and our own script averages over energy, so counts and shares are approximate.", "A shell's centre is the mean energy of the middle 80% of its filled states, over all its element's atoms, and its marks are the means around their 10% and 90% points. Its count includes its share of the bonds, so a formally empty shell has one too.", "Energies are from the Fermi level, and states are counted down to −12 eV, or −17 for Yb 5d. A shell may have gaps between its marks, so its centre is a mean and needn't be a level. Weight in a distant band can pull a mark far out, and the centre too.", "Densities of states are of both spins, and are converged to about 5%, except beside narrow peaks and in dips. Those at the Fermi level are averaged over about 0.1 eV, so beside a steep edge they take in its tail.", "The rest of the states lies in shells that aren't named, such as most elements' outer s, or in no orbital, as between the atoms. Most metals' empty p shells aren't projected on, so their neighbours' counts and shares take in part of that weight.", "The d shell of Yb is wide enough to take in part of the neighbours' states, so its weight in the filled states and at the Fermi level can be too high.", "These states are calculated without spin–orbit coupling, which would split Yb 4f.", "The remaining notes are on the crystal's structure and ground state.", "r²SCAN binds trivalent Yb too weakly, by about 0.6 eV for each Yb atom beyond its usual error, and divalent YbCl₂ by 0.4, in our tests against measurement. It also puts Yb's filled 4f levels too high, which narrows the gap of a compound of divalent Yb or closes it."], "caution": "The crystal's structure or ground state is in some doubt; see the notes after the results.", "structure": {"cell": {"a": 7.36, "b": 4.189, "c": 5.586}, "sites": [["Yb", "4c", 0.1798, 0.25, 0.1279], ["Cu", "4c", 0.0323, 0.25, 0.6142]], "relaxed_in": "r²SCAN", "starting_structure": "a measured one from the Crystallography Open Database"}, "values": {"filled_shells": {"Yb 5d": {"electrons_per_atom": 1.8, "centre_eV": -2.32, "lower_mark_eV": -4.7, "upper_mark_eV": -0.4}, "Yb 4f": {"electrons_per_atom": 13.7, "centre_eV": -0.33, "lower_mark_eV": -0.4, "upper_mark_eV": -0.3}, "Cu 3d": {"electrons_per_atom": 9.7, "centre_eV": -3.26, "lower_mark_eV": -3.9, "upper_mark_eV": -2.6}}, "states_at_the_fermi_level_per_eV_per_atom": 0.81, "mean_states_per_eV_per_atom_in_ranges_from_the_fermi_level": {"−1.5 to 0 eV": 4.97, "−0.3 to 0 eV": null, "0 to 0.3 eV": 0.65, "0 to 1.5 eV": 0.82}, "shares_at_the_fermi_level_percent": {"Yb 4f": 47, "Yb 5d": 34, "Cu 3d": 3, "the rest": 16}, "states_at_the_fermi_level_per_eV_per_atom_of_its_element": {"Yb 5d": 0.55, "Yb 4f": 0.75, "Cu 3d": 0.055}}, "ground_state": {"method": "r²SCAN", "program": "our DFT code", "energy_above_hull_meV_per_atom": 0, "magnetic_order": "none"}, "notes_on_the_results": {"notes": ["No value is given for the mean density of states from −0.3 to 0 eV, since the k-mesh may be too coarse for it.", "Within 1.5 eV of the Fermi level the density of states, per eV and atom and averaged over about 0.1 eV, is highest (29.57) at −0.30 eV. It stays above half of that from −0.42 to −0.23 eV. Within 1.5 eV of the Fermi level it is lowest (0.29) at the lower end of that range.", "The remaining notes are on the crystal's structure and ground state.", "Its volume ends 7% smaller than in the measured structure from which it began, which is beyond the usual error."]}, "run_times": {"this_property": ["Our DFT code, r²SCAN single point with density of states (8 atoms, 315 k-points, 1,728-point k-mesh for the density of states): 32 s on 16 vCPUs (AMD EPYC)."]}}